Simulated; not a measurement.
{"formula": "Sc2Mn2GeSiC", "space_group": "Cm", "property": "surface energy and work function", "of": {"face": "(0 1 0)", "termination": "Sc2Mn2GeSiC, with Sc2Mn2GeSiC at 1.81 Å beneath it as cut"}, "method": {"name": "r²SCAN on a slab", "program": "dft", "known_error": "In our r²SCAN tests on four faces of Fe and Ni, work functions were 0.25 to 1.0 eV too low, and Fe's mean surface energy matched measurement; other magnets' are untested."}, "notes": ["The slab was started in the crystal's magnetic order, and no other was tried at the face.", "The surface stress is rough: in our test on one face of a metal, it went from 0.8 to 1.9 N/m with the mesh and the thickness.", "The moments are sizes, for each element's outermost atoms, however deep those lie. Each is within a sphere whose radius is about 0.4 of its atom's shortest bond, so a change in that bond at the face changes the value by that alone.", "The slab is bare and stoichiometric. A learned potential (PET-OMat) chose its cut and starting positions, from which r²SCAN relaxed it. A reconstruction may have been missed, and no other thickness was tried.", "The remaining notes are on the crystal's structure and ground state.", "r²SCAN can give a metal moments that are too large, or that the real one lacks, and can choose the wrong order."], "structure": {"cell": {"a": 10.533, "b": 3.614, "c": 6.738, "beta": 125.88}, "sites": [["Sc", "2a", 0, 0, 0], ["Sc", "2a", 0.1285, 0, 0.5582], ["Mn", "2a", 0.361, 0, 0.1905], ["Mn", "2a", 0.7627, 0, 0.3547], ["Ge", "2a", 0.4268, 0, 0.6178], ["Si", "2a", 0.7077, 0, 0.9451], ["C", "2a", 0.5618, 0, 0.2762]], "relaxed_in": "r²SCAN", "starting_structure": "a calculated one from the Open Quantum Materials Database", "slab": {"atoms": 42, "thickness_A": 10.8, "surface_cell": {"a": 6.74, "b": 8.55, "gamma": 86.2}}}, "values": {"surface_energy_J_per_m2": 1.91, "work_function_eV": 3.87, "tensile_surface_stress_averaged_over_directions_N_per_m": 0.5, "outer_atoms_move_out_from_slab_middle_A": {"Sc": -0.27, "Mn": 0.13, "C": -0.23, "Ge": 0.3, "Si": 0.14}, "moment_within_spheres_of_topmost_atoms_μB": {"Mn": 2.85}, "their_moment_within_spheres_in_the_crystal_μB": {"Mn": 2.21}}, "ground_state": {"method": "r²SCAN", "program": "dft", "energy_above_hull_meV_per_atom": 24, "magnetic_order": "ferrimagnetic"}, "notes_on_the_results": {"notes": ["The cut breaks 13.9 Sc–Mn (2.98 to 3.07 Å), 7.0 Sc–C (2.39 to 2.41 Å), 7.0 Sc–Ge (2.86 to 2.99 Å), 7.0 Sc–Si (2.86 to 3.02 Å), 3.5 Mn–Ge (2.41 Å), 3.5 Mn–Mn (2.63 Å) and 3.5 Mn–Si (2.34 Å) bonds per nm², for the two new faces together."]}, "run_times": {"this_property": ["The learned potential PET-OMat, first guess at the structure, which DFT may not use (7 atoms): 11 s on 4 vCPUs (AMD EPYC).", "The learned potential PET-OMat, screening and relaxations of candidate slabs, 3 runs (at most 96 atoms): from 31 s (1 face) to 2.8 min (13 faces) on 16 vCPUs, summing to 3.9 min.", "r²SCAN relaxation in a fixed cell, 3 runs (spin-polarised, cell with vacuum): from 38 s (14 atoms, 100 k-points, 5 steps) to 2.2 min (42 atoms, 30 k-points, 6 steps) on 16 vCPUs (AMD EPYC), summing to 3.6 min.", "r²SCAN single point, 6 runs (spin-polarised): from 50 s (14 atoms, 225 k-points, cell with vacuum) to 2.5 min (42 atoms, 63 k-points, cell with vacuum) on 16 vCPUs, summing to 12 min.", "Together these used 5.1 vCPU-hours.", "These runs were for 3 cuts of its faces together."]}}